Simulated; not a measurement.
{"film": "amorphous In–Ga–Zn oxide (In:Ga:Zn = 10:1:1)", "defect": "an oxygen vacancy", "method": "Plane-wave PAW DFT in VASP 6.6.1, with the potentials In_d, Ga_d_GW, Zn, O and H, at 450 eV, in a periodic amorphous cell of about 72 metal atoms, made self-consistent at the one k-point (¼, ¼, ¼). Each run begins with a rough one in PBEsol, which in a charged cell gives a BRMIX warning, as it starts from neutral atoms. Every run is a single point at a structure that r²SCAN relaxed in our DFT code, in a cell that a learned potential had quenched. A defect's structure is a minimum from a search about one site. It needn't be the lowest there, nor its charge the stable one. The cell has one defect for about 100 O, and a uniform background cancels any charge. Its O are matched to the perfect film's by the least movement, which also names any vacant site, and a distance from the defect is from the nearest of that site and its H. r²SCAN and LAK are meta-GGAs, and HSE06 is a screened hybrid. A shift is a core electron's binding energy, as XPS sees it, less its element's mean in the perfect cell. An initial-state shift has no hole, and is that of the depth of r²SCAN's 1s level, for the metals too. A shift with the hole comes from the cost in total energy of taking an electron from one atom's O 1s, In 3d, Ga 2p or Zn 2p shell and out of the cell, while the valence electrons relax, without spin, and the atoms and the other core electrons are held. That cost less the 1s level's depth is set against its mean over eight O, or two atoms of that metal, drawn at random from the perfect cell, and the difference is added to the initial-state shift. A defect's cell is aligned with the perfect one on the levels of the half of the atoms that lie furthest from the defect. The atoms described are any hydroxyl's O, the nearest metal to any H on metal and, where electrons are trapped, the nearby metal or pair of metals whose spheres gain most s electrons in r²SCAN. Beside an H, those must also match the metals that hold the electrons in our DFT code. If that leaves no O or no metal, the most changed one is added, which is that within 4 Å whose 1s level the defect moves most, up or down. In, Ga and Zn count as bonded to O within 2.65, 2.35 and 2.5 Å, and to H within 2.45, 2.2 and 2.25, and H to O within 1.3.", "film's_making": "The film is modelled by 7 cubic, periodic and stoichiometric cells of 177 atoms, with no surface and no hydrogen of their own. A learned potential cooled each from a melt, at 30 K/ps from 1,900 to 700 K, at no pressure. Most compositions were cooled more slowly, but those like this one then tend to crystallise. 1 more of this film's cells was dropped for beginning to crystallise. r²SCAN relaxed the cells to zero pressure, though a cube keeps a shear stress of about 1 GPa, and aged them: it put a vacancy (neutral, and +2) or a proton at each O, or a hydride beside each metal atom, relaxed, undid that and relaxed again, and kept any form that was over 0.04 eV lower with no O–O or metal–metal bond. A wider search can still find lower ones. A sputtered or ALD film isn't made so, and its structure may differ.", "known_errors": "An initial-state shift can have the wrong sign beside a defect: in our first 450 or so defects, r²SCAN's hole added 0.4 to 1.0 eV at a hydroxyl, and took 0.3 to 1.0 eV from a metal with trapped electrons, 0.2 ± 0.1 from a hydride's metal and 0.1 ± 0.2 from an O beside a vacancy. Beside a charged defect that was alone, with no free carriers, the shifts would be roughly 0.2 eV higher for each positive charge and lower for each negative one, which can be 100% of them, and that isn't added. The few drawn atoms leave the zero of the shifts with a hole unsure by about 0.04 eV, or 8% of a shift of 0.5 eV. In five defects' cells, a cutoff of 600 eV or four k-points moved r²SCAN's shifts by at most 0.01 eV, or 2% of their mean size. Between gases, such shifts were within about 5% of those of PySCF with all electrons, though each metal had only two or three gases. No larger cell was tried, and no second code has repeated a film.", "lab_check": "Against hydroxyls' measured O 1s shifts in eight crystalline hydroxides and oxyhydroxides, r²SCAN's were 14% (0.16 eV) off on average, mostly too small, which passes our bar of 25%. LAK's and HSE06's were 12% off. In amorphous InGaZnO₄, ZnGa₂O₄ and ZnAl₂O₄, seven separations of O 1s from a metal's line, less the same in that metal's own oxide, were 92% (0.23 eV) off in r²SCAN, which misses that bar, though the sources themselves scatter by 0.1 to 0.3 eV. The shifts of metal–metal bonds in GaSe and InSe had the right sign and were 33% too small, but are too few for a test. No shift at a vacancy or a hydride was checked.", "series": "XPS shifts: oxygen vacancies in amorphous In–Ga–Zn oxide (In:Ga:Zn = 10:1:1)", "cell": {"name": "cell 3, site 114", "atoms_with_no_defect": "In60 Ga6 Zn6 O105", "side_Å": 13.24, "film's_density_g/cm³": 6.57}, "charge": "0", "metals_about_the_vacant_site_in_the_perfect_film": "In3", "atoms_within_4_Å_of_the_defect_or_described_below,_by_their_numbers_in_this_cell,_xyz_in_Å": "the vacant site: 0.00 0.00 0.00; In 1: -1.27 1.24 -0.22; In 30: -0.18 -1.76 -0.34; O 151: 1.68 1.97 0.21; O 143: 1.62 -1.03 -1.78; In 7: 2.91 0.46 -0.74; O 158: -2.21 -1.77 -1.23; O 141: -0.66 1.65 -2.60; In 42: 0.40 0.00 -3.16; O 120: -1.45 -2.53 1.38; O 113: -0.39 -0.44 3.22; O 129: 1.12 -2.89 1.09; O 159: -1.47 2.19 1.97; O 83: -0.77 3.36 -0.45; In 6: 0.08 1.56 3.15; O 105: 2.20 1.48 -2.44; In 36: 1.03 3.08 -1.62; O 124: -3.40 1.47 -0.20; O 172: 3.56 -0.90 0.66; O 139: 0.37 -3.57 -1.38", "about_this_form": ["In r²SCAN this form's highest filled level lies 0.3 to 0.7 eV under the conduction edge. "], "atoms": [{"line": "O 1s of atom 143", "is": "the most changed O within 4 Å", "neighbours_(and_how_many_O_each_metal_has)": "In at 2.11 Å (5 O), In at 2.23 Å (6 O), In at 2.25 Å (5 O), In at 2.42 Å (5 O)", "from_the_defect_Å": 2.62, "in_the_perfect_film": "In at 2.10 Å (5 O), In at 2.18 Å (5 O), In at 2.18 Å (5 O), In at 2.52 Å (6 O)", "moved_from_there_Å": 0.22, "initial-state_shift_in_r²SCAN_eV": 0.19, "of_which_the_change_from_the_perfect_film_eV": 0.26, "shift_with_the_hole_eV": {"r²SCAN": -0.17, "LAK": -0.2, "HSE06": -0.19}}, {"line": "In 3d of atom 1", "is": "a metal with a share of the trapped electrons", "neighbours": "O at 2.14, 2.18, 2.39 and 2.49 Å; nearest metal In at 3.20 Å", "from_the_defect_Å": 1.79, "in_the_perfect_film": "O at 2.06, 2.06, 2.11, 2.29 and 2.36 Å; nearest metal Zn at 3.16 Å", "moved_from_there_Å": 0.28, "s_electrons_gained_in_r²SCAN": 0.14, "initial-state_shift_in_r²SCAN_eV": 0.4, "of_which_the_change_from_the_perfect_film_eV": 0.19, "shift_with_the_hole_eV": {"r²SCAN": -0.38, "LAK": -0.38, "HSE06": -0.44}}, {"line": "In 3d of atom 30", "is": "a metal with a share of the trapped electrons", "neighbours": "O at 2.15, 2.21, 2.24, 2.27 and 2.42 Å; nearest metal In at 3.20 Å", "from_the_defect_Å": 1.81, "in_the_perfect_film": "O at 2.08, 2.10, 2.16, 2.20, 2.24 and 2.52 Å; nearest metal In at 3.18 Å", "moved_from_there_Å": 0.27, "s_electrons_gained_in_r²SCAN": 0.05, "initial-state_shift_in_r²SCAN_eV": 0.39, "of_which_the_change_from_the_perfect_film_eV": 0.44, "shift_with_the_hole_eV": {"r²SCAN": -0.24, "LAK": -0.27, "HSE06": -0.27}}], "other_atoms_within_4_Å": {"columns": "the atom (and its neighbours), its distance from the defect in Å, its initial-state shift in r²SCAN, and the change in that from the perfect film, in eV", "rows": ["O 151 (In3) 2.59 -0.07 0.04", "In 7 (6 O, was 5 O) 3.04 0.15 0.22", "O 158 (In3) 3.08 -0.21 -0.19", "O 141 (In4) 3.15 -0.08 -0.06", "In 42 (5 O) 3.18 -0.09 0.05", "O 120 (In3Ga) 3.23 0.04 -0.13", "O 113 (In2Ga) 3.28 -0.30 -0.02", "O 129 (In3Ga) 3.28 0.25 -0.06", "O 159 (In3Zn) 3.29 0.41 -0.09", "O 83 (In3Zn) 3.47 -0.30 -0.16", "In 6 (4 O) 3.52 0.53 -0.12", "O 105 (In4) 3.61 0.11 -0.10", "In 36 (6 O) 3.63 -0.06 -0.02", "O 124 (In3) 3.71 -0.04 -0.15", "O 172 (In4, was In3) 3.73 -0.18 -0.10", "O 139 (In3) 3.84 -0.37 -0.14"]}, "initial-state_shifts_in_r²SCAN_of_the_cell's_104_O": {"mean_change_from_the_perfect_film_of_the_13_within_4_Å_eV": -0.07, "greatest_eV": {"here": 1.19, "at_the_same_sites_in_the_perfect_film": 1.23}, "number_over_+0.8_eV": {"here": 1, "at_the_same_sites_in_the_perfect_film": 1}}, "mean_seconds_for_one_hole_on_16_vCPUs,_with_the_last_two_starting_from_r²SCAN's_orbitals": {"the start in PBEsol": 280, "r²SCAN": 419, "LAK": 574, "HSE06": 2903}, "run_times": ["r²SCAN ground state, with core levels and field gradients, in VASP, 2 runs (176 to 177 atoms): 645 to 698 s each on 16 vCPUs (AMD EPYC, Intel Xeon).", "single points with a core hole in r²SCAN, then LAK, then HSE06, in VASP, 3 runs (176 atoms): 3,608 to 4,765 s each on 16 vCPUs (AMD EPYC).", "LAK ground state, with core levels and field gradients, in VASP (176 atoms): 1,388 s on 16 vCPUs (AMD EPYC).", "HSE06 ground state, with core levels and field gradients, in VASP (176 atoms): 3,153 s on 16 vCPUs (AMD EPYC)."]}